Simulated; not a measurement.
{"formula": "Ag3Cu2Se4", "space_group": "P-1", "property": "orbital make-up of the electronic states", "method": {"name": "r²SCAN, with Löwdin's projections of the states", "program": "our DFT code", "known_error": "In our tests on 61 crystals, our DFT code and VASP agreed within 0.05 eV on a centre and 1 point on a share nine times in ten, but another choice of orbitals often changes a share by 10 to 60% of itself, and typically moves a centre by 0.1 eV, or by 0.3 for an early metal's d and 0.7 for a metal's p."}, "notes": ["Our DFT code projects the states on free atoms' orbitals, made orthogonal by Löwdin's method, and our own script averages over energy, so counts and shares are approximate.", "A shell's centre is the mean energy of the middle 80% of its filled states, over all its element's atoms, and its marks are the means around their 10% and 90% points. Its count includes its share of the bonds, so a formally empty shell has one too.", "Energies are from the Fermi level, and states are counted down to −12 eV, or −17 for Se 4p. A shell may have gaps between its marks, so its centre is a mean and needn't be a level. Weight in a distant band can pull a mark far out, and the centre too.", "Densities of states are of both spins, and are converged to about 5%, except beside narrow peaks and in dips. Those at the Fermi level are averaged over about 0.1 eV, so beside a steep edge they take in its tail.", "The rest of the states lies in shells that aren't named, such as most elements' outer s, or in no orbital, as between the atoms. Most metals' empty p shells aren't projected on, so their neighbours' counts and shares take in part of that weight.", "These states are calculated without spin–orbit coupling, which would split Se 4p."], "caution": "The crystal's structure or ground state is in some doubt; see the notes after the results.", "values": {"filled_shells": {"Ag 4d": {"electrons_per_atom": 9.7, "centre_eV": -4.06, "lower_mark_eV": -5.3, "upper_mark_eV": -2.5}, "Cu 3d": {"electrons_per_atom": 9.6, "centre_eV": -2.51, "lower_mark_eV": -3.9, "upper_mark_eV": -1.1}, "Se 4p": {"electrons_per_atom": 4.7, "centre_eV": -3.1, "lower_mark_eV": -5.6, "upper_mark_eV": -0.5}}, "states_at_the_fermi_level_per_eV_per_atom": 0.59, "mean_states_per_eV_per_atom_in_ranges_from_the_fermi_level": {"−1.5 to 0 eV": 0.73, "−0.3 to 0 eV": 0.72, "0 to 0.3 eV": 0.46, "0 to 1.5 eV": 0.22}, "shares_at_the_fermi_level_percent": {"Se 4p": 64, "Cu 3d": 20, "Ag 4d": 10, "the rest": 5}, "states_at_the_fermi_level_per_eV_per_atom_of_its_element": {"Ag 4d": 0.18, "Cu 3d": 0.54, "Se 4p": 0.85}}, "structure": {"cell": {"a": 4.162, "b": 7.133, "c": 7.335, "alpha": 65.82, "beta": 82.84, "gamma": 84.15}, "sites": [["Ag", "1a", 0, 0, 0], ["Ag", "2i", 0.1035, 0.553, 0.6509], ["Cu", "2i", 0.2334, 0.9702, 0.3751], ["Se", "2i", 0.3469, 0.7053, 0.2459], ["Se", "2i", 0.2746, 0.8413, 0.7416]], "relaxed_in": "r²SCAN", "starting_structure": "a calculated one from the Alexandria database"}, "ground_state": {"method": "r²SCAN", "program": "our DFT code", "energy_above_hull_meV_per_atom": 84, "magnetic_order": "none"}, "notes_on_the_results": {"notes": ["Within 1.5 eV of the Fermi level the density of states, per eV and atom and averaged over about 0.1 eV, is highest (0.84) at −0.65 eV. Within 1.5 eV of the Fermi level it is lowest (0.000) at +1.35 eV.", "The remaining notes are on the crystal's structure and ground state.", "The crystal's relaxation moved far from the starting structure."]}, "run_times": {"this_property": ["Our DFT code, r²SCAN single point with density of states (9 atoms, 324 k-points, 1,600-point k-mesh for the density of states): 1.9 min on 16 vCPUs (Intel Xeon)."]}}